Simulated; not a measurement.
{"film": "amorphous In–Ga–Zn oxide (In:Ga:Zn = 10:1:1)", "defect": "two H in an oxygen vacancy", "method": "Plane-wave PAW DFT in VASP 6.6.1, with the potentials In_d, Ga_d_GW, Zn, O and H, at 450 eV, in a periodic amorphous cell of about 72 metal atoms, made self-consistent at the one k-point (¼, ¼, ¼). Each run begins with a rough one in PBEsol, which in a charged cell gives a BRMIX warning, as it starts from neutral atoms. Every run is a single point at a structure that r²SCAN relaxed in our DFT code, in a cell that a learned potential had quenched. A defect's structure is a minimum from a search about one site. It needn't be the lowest there, nor its charge the stable one. The cell has one defect for about 100 O, and a uniform background cancels any charge. Its O are matched to the perfect film's by the least movement, which also names any vacant site, and a distance from the defect is from the nearest of that site and its H. r²SCAN and LAK are meta-GGAs, and HSE06 is a screened hybrid. A shift is a core electron's binding energy, as XPS sees it, less its element's mean in the perfect cell. An initial-state shift has no hole, and is that of the depth of r²SCAN's 1s level, for the metals too. A shift with the hole comes from the cost in total energy of taking an electron from one atom's O 1s, In 3d, Ga 2p or Zn 2p shell and out of the cell, while the valence electrons relax, without spin, and the atoms and the other core electrons are held. That cost less the 1s level's depth is set against its mean over eight O, or two atoms of that metal, drawn at random from the perfect cell, and the difference is added to the initial-state shift. A defect's cell is aligned with the perfect one on the levels of the half of the atoms that lie furthest from the defect. The atoms described are any hydroxyl's O, the nearest metal to any H on metal and, where electrons are trapped, the nearby metal or pair of metals whose spheres gain most s electrons in r²SCAN. Beside an H, those must also match the metals that hold the electrons in our DFT code. If that leaves no O or no metal, the most changed one is added, which is that within 4 Å whose 1s level the defect moves most, up or down. In, Ga and Zn count as bonded to O within 2.65, 2.35 and 2.5 Å, and to H within 2.45, 2.2 and 2.25, and H to O within 1.3.", "film's_making": "The film is modelled by 7 cubic, periodic and stoichiometric cells of 177 atoms, with no surface and no hydrogen of their own. A learned potential cooled each from a melt, at 30 K/ps from 1,900 to 700 K, at no pressure. Most compositions were cooled more slowly, but those like this one then tend to crystallise. 1 more of this film's cells was dropped for beginning to crystallise. r²SCAN relaxed the cells to zero pressure, though a cube keeps a shear stress of about 1 GPa, and aged them: it put a vacancy (neutral, and +2) or a proton at each O, or a hydride beside each metal atom, relaxed, undid that and relaxed again, and kept any form that was over 0.04 eV lower with no O–O or metal–metal bond. A wider search can still find lower ones. A sputtered or ALD film isn't made so, and its structure may differ.", "known_errors": "An initial-state shift can have the wrong sign beside a defect: in our first 450 or so defects, r²SCAN's hole added 0.4 to 1.0 eV at a hydroxyl, and took 0.3 to 1.0 eV from a metal with trapped electrons, 0.2 ± 0.1 from a hydride's metal and 0.1 ± 0.2 from an O beside a vacancy. Beside a charged defect that was alone, with no free carriers, the shifts would be roughly 0.2 eV higher for each positive charge and lower for each negative one, which can be 100% of them, and that isn't added. The few drawn atoms leave the zero of the shifts with a hole unsure by about 0.04 eV, or 8% of a shift of 0.5 eV. In five defects' cells, a cutoff of 600 eV or four k-points moved r²SCAN's shifts by at most 0.01 eV, or 2% of their mean size. Between gases, such shifts were within about 5% of those of PySCF with all electrons, though each metal had only two or three gases. No larger cell was tried, and no second code has repeated a film.", "lab_check": "Against hydroxyls' measured O 1s shifts in eight crystalline hydroxides and oxyhydroxides, r²SCAN's were 14% (0.16 eV) off on average, mostly too small, which passes our bar of 25%. LAK's and HSE06's were 12% off. In amorphous InGaZnO₄, ZnGa₂O₄ and ZnAl₂O₄, seven separations of O 1s from a metal's line, less the same in that metal's own oxide, were 92% (0.23 eV) off in r²SCAN, which misses that bar, though the sources themselves scatter by 0.1 to 0.3 eV. The shifts of metal–metal bonds in GaSe and InSe had the right sign and were 33% too small, but are too few for a test. No shift at a vacancy or a hydride was checked.", "series": "XPS shifts: pairs of H in oxygen vacancies in amorphous In–Ga–Zn oxide (In:Ga:Zn = 10:1:1)", "cell": {"name": "cell 6, site 122", "atoms_with_no_defect": "In60 Ga6 Zn6 O105", "side_Å": 13.31, "film's_density_g/cm³": 6.57}, "charge": "+2", "hydrogen_is": "one H on metal and a hydroxyl", "metals_about_the_vacant_site_in_the_perfect_film": "Ga2Zn", "atoms_within_4_Å_of_the_defect_or_described_below,_by_their_numbers_in_this_cell,_xyz_in_Å": "the vacant site: 0.26 0.07 0.34; H 176: 0.00 0.00 0.00; H 177: -1.63 1.96 1.03; O 106: -2.24 1.22 0.93; Ga 62: 0.97 -0.93 -0.94; Zn 69: -1.29 -0.53 1.26; O 78: 0.39 -1.12 2.42; O 81: -0.91 4.43 0.98; In 15: -3.54 1.45 2.85; O 128: 0.71 -2.63 -0.25; O 137: 0.33 -0.74 -2.64; O 170: -2.04 2.61 3.68; Ga 61: 1.62 0.29 2.75; O 92: 0.65 1.81 2.67; In 5: -3.42 1.30 -1.05; In 3: -0.53 3.54 -1.04; O 147: 2.71 -0.25 -1.09; Ga 65: -0.77 0.80 -2.62; O 122: -1.86 2.33 -1.96; O 156: -2.27 -0.29 -1.97; O 83: 0.71 1.93 -2.36; O 102: -4.45 2.78 -0.08; O 151: 3.12 0.35 1.78; O 73: -2.53 -1.98 0.63; O 100: -2.49 -0.59 2.98; In 36: -1.76 4.66 3.00; O 121: 1.35 3.21 -0.11; In 31: 2.64 1.96 -1.36; In 30: 1.27 3.71 1.92; In 57: 1.26 -3.20 1.80; In 48: -0.06 2.34 4.56; O 89: -5.00 0.29 2.06", "atoms": [{"line": "O 1s of atom 106", "is": "a hydroxyl's O", "neighbours_(and_how_many_O_each_metal_has)": "Zn at 2.02 Å (4 O), In at 2.31 Å (6 O), In at 2.33 Å (6 O); H at 0.968 Å", "from_the_defect_Å": 0.97, "in_the_perfect_film": "Zn at 1.91 Å (4 O), In at 2.11 Å (6 O), In at 2.14 Å (6 O)", "moved_from_there_Å": 0.25, "initial-state_shift_in_r²SCAN_eV": 1.01, "of_which_the_change_from_the_perfect_film_eV": 1.77, "shift_with_the_hole_eV": {"r²SCAN": 1.84, "LAK": 1.97, "HSE06": 1.82}}, {"line": "Ga 2p of atom 62", "is": "the nearest metal to an H on metal", "neighbours": "O at 1.83, 1.85 and 1.87 Å; H at 1.64 Å; nearest metal Ga at 2.98 Å", "from_the_defect_Å": 1.64, "in_the_perfect_film": "O at 1.82, 1.85, 1.86 and 1.88 Å; nearest metal Ga at 3.06 Å", "moved_from_there_Å": 0.12, "initial-state_shift_in_r²SCAN_eV": 0.15, "of_which_the_change_from_the_perfect_film_eV": 0.23, "shift_with_the_hole_eV": {"r²SCAN": 0.04, "LAK": 0.02, "HSE06": 0.05}}], "other_atoms_within_4_Å": {"columns": "the atom (and its neighbours), its distance from the defect in Å, its initial-state shift in r²SCAN, and the change in that from the perfect film, in eV", "rows": ["Zn 69 (4 O and 1 H, was 4 O) 1.87 0.68 0.62", "O 78 (In2GaZn, was In3Ga) 2.40 0.75 0.53", "O 81 (In4) 2.57 0.09 -0.04", "In 15 (6 O) 2.70 -0.05 0.20", "O 128 (In3Ga) 2.74 0.39 0.01", "O 137 (InGa2) 2.76 -0.14 -0.09", "O 170 (In4) 2.76 0.18 0.10", "Ga 61 (4 O) 2.77 -0.15 0.13", "O 92 (In2Ga) 2.81 0.15 0.17", "In 5 (6 O) 2.83 -0.47 0.40", "In 3 (6 O, was 5 O) 2.83 -0.08 -0.13", "O 147 (In2Ga) 2.84 0.35 -0.02", "Ga 65 (5 O) 2.85 0.09 -0.06", "O 122 (In3Ga) 3.02 0.25 0.12", "O 156 (In3Ga) 3.03 0.09 0.04", "O 83 (In2GaZn) 3.13 -0.09 -0.02", "O 102 (In3) 3.14 -0.41 0.18", "O 151 (In2Ga, was In3Ga) 3.21 -0.47 -0.28", "O 73 (In3Zn) 3.27 0.42 0.03", "O 100 (In3Zn) 3.32 0.08 -0.02", "In 36 (5 O) 3.35 0.21 0.01", "O 121 (In4) 3.36 -0.36 -0.12", "In 31 (6 O) 3.49 0.07 -0.05", "In 30 (6 O) 3.50 -0.12 0.00", "In 57 (6 O) 3.72 -0.07 0.17", "In 48 (6 O) 3.88 -0.10 -0.03", "O 89 (In3Zn) 3.90 -0.40 0.06"]}, "initial-state_shifts_in_r²SCAN_of_the_cell's_103_O_other_than_a_hydroxyl's": {"mean_change_from_the_perfect_film_of_the_16_within_4_Å_eV": 0.04, "greatest_eV": {"here": 0.89, "at_the_same_sites_in_the_perfect_film": 0.9}, "number_over_+0.8_eV": {"here": 1, "at_the_same_sites_in_the_perfect_film": 1}}, "rough_addition_to_the_shifts_beside_the_defect_if_it_were_alone,_with_no_background_or_free_carriers,_as_a_point_charge_in_the_film's_calculated_static_permittivity_eV": 0.35, "mean_seconds_for_one_hole_on_16_vCPUs,_with_the_last_two_starting_from_r²SCAN's_orbitals": {"the start in PBEsol": 222, "r²SCAN": 348, "LAK": 496, "HSE06": 2260}, "run_times": ["r²SCAN ground state, with core levels and field gradients, in VASP, 2 runs (177 to 178 atoms): 588 to 793 s each on 16 vCPUs (AMD EPYC).", "single points with a core hole in r²SCAN, then LAK, then HSE06, in VASP, 2 runs (178 atoms): 3,307 to 3,347 s each on 16 vCPUs (AMD EPYC, Intel Xeon).", "LAK ground state, with core levels and field gradients, in VASP (178 atoms): 773 s on 16 vCPUs (AMD EPYC).", "HSE06 ground state, with core levels and field gradients, in VASP (178 atoms): 3,217 s on 16 vCPUs (AMD EPYC)."]}